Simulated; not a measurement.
{"formula": "Mo", "space_group": "Im-3m", "property": "relaxed structure and ground state", "method": {"name": "RPBE", "program": "dft", "in_general": "The crystal is relaxed with density functional theory in a plane-wave PAW code, using RPBE, a GGA functional, with spin. DFT starts from a learned potential's guess (PET-MAD or PET-OMat) where that lies near the starting structure, and from the starting structure too where the guess goes far. A few collinear magnetic orders are tried wherever a moment survives, and the relaxation keeps the starting symmetry unless such an order lowers it. All this is at 0 K, for perfectly ordered crystals, without zero-point energy, spin–orbit coupling, a Hubbard U or long-range dispersion forces."}, "values": {"volume_Å3_per_atom": 16.0, "density_g_per_cm3": 9.96, "formation_energy_eV_per_atom": 0.0, "band_gap_eV": 0.0, "magnetic_order": "none"}, "structure": {"cell": {"a": 3.175}, "sites": [["Mo", "2a", 0, 0, 0]], "relaxed_in": "RPBE", "starting_structure": "a measured one from the Crystallography Open Database", "before_relaxation": {"space_group": "Im-3m", "cell": {"a": 3.146}, "sites": [["Mo", "2a", 0, 0, 0]]}}, "measured": ["Measured at an unlisted temperature: a = 3.146 Å (Bernuy-Lopez et al., Chemistry of Materials, 2007; COD 4001313). The relaxed volume is 2.8% larger."], "notes_on_the_results": {"notes": ["Relaxed Mo: space group Im-3m, 1 atom in the primitive cell, 16.00 Å³ per atom, 9.96 g/cm³", "Neighbours: Mo has 14 Mo (8 at 2.75 and 6 at 3.18 Å).", "Formation energy: 0.000 eV per atom, from bcc Mo (space group Im-3m).", "Magnetism: no moments. No lower state came from starting with parallel spins.", "Band gap (RPBE): none, so it is a metal. The density of states at the Fermi level, averaged over about 0.1 eV, is 0.61 per eV per atom."]}, "run_times": {"this_calculation": ["RPBE single point, 3 runs (1 atom): from 1 s (9×9×9 k-mesh, spin-polarised) to 2 s (15×15×15 k-mesh, light settings) on 4 vCPUs, summing to 4 s.", "RPBE relaxation, 2 runs (1 atom): 2 s (18×18×18 k-mesh, 5 steps) and 10 s (24×24×24 k-mesh, 4 steps) on 4 vCPUs.", "RPBE single point with band energies (1 atom, 14×14×14 k-mesh, bands at 413 k-points): 1 s on 4 vCPUs (AMD EPYC).", "Together these used 68 vCPU-seconds."]}}